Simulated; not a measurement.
{"formula": "RbTlSnBr4", "space_group": "I4mm", "property": "refractive index and optical absorption", "method": {"name": "r²SCAN+rVV10 by independent particles, moved to HSE06's gap, without excitons, local fields, phonons or spin–orbit coupling", "program": "dft", "known_error": "In our tests on 54 crystals with direct gaps over 1.2 eV, it missed the refractive index measured below the gap by 3% on average, while Abbe numbers were about a quarter too high, and absorption near the edge was often only half the measured."}, "notes": ["If p, d or f levels of Tl form a band edge, spin–orbit coupling mixes them, which can shrink the spread between polarisations.", "The onsets share the error of HSE06's gap. In our tests on ten halides of Tl or Pb, HSE06 without spin–orbit coupling missed the measured gap by 0.3 eV on average, either way.", "If this is a halide perovskite, its gap with the coupling is far too narrow: in our tests by 0.5 eV with germanium, and in static cubic cells by 1.1 to 2.1 with tin and 1.5 with lead.", "Coordinates of k are in the reciprocal axes of the conventional cell.", "The remaining notes are on the crystal's structure and ground state.", "Without spin–orbit coupling, the gap in r²SCAN+rVV10 of a halide of Tl or Pb is typically about 10% too narrow.", "With spin–orbit coupling a gap in r²SCAN+rVV10 is usually too narrow, so it needn't be nearer the real one than the gap without."], "caution": "Some of these results are doubtful; see the notes after them.", "structure": {"cell": {"a": 5.709, "c": 16.744}, "sites": [["Rb", "2a", 0, 0, 0], ["Tl", "2a", 0, 0, 0.2727], ["Sn", "2a", 0, 0, 0.6356], ["Br", "2a", 0, 0, 0.4526], ["Br", "2a", 0, 0, 0.803], ["Br", "4b", 0, 0.5, 0.1344]], "relaxed_in": "r²SCAN+rVV10", "starting_structure": "a calculated one from the Alexandria database"}, "values": {"refractive_index_at_long_wavelengths": 2.26, "electronic_permittivity": 5.09, "refractive_index_at_589_nm": 2.27, "refractive_index_at_589_nm_by_polarisation": {"across c": 2.31, "along c": 2.25}, "birefringence_at_long_wavelengths": 0.223, "birefringence_at_589_nm": 0.057, "abbe_number": null, "onset_of_direct_absorption_at_1_per_μm_eV": 1.51, "onset_above_band_gap_eV": 0.01, "onset_of_direct_absorption_at_10_per_μm_eV": 2.19, "direct_absorption_at_589_nm_per_μm": 9.8, "efficiency_of_an_ideal_solar_cell_0.5_μm_thick_by_direct_absorption_percent": 31.8}, "ground_state": {"method": "r²SCAN+rVV10", "program": "dft", "energy_above_hull_meV_per_atom": 91, "magnetic_order": "none"}, "notes_on_the_results": {"notes": ["Every transition is moved up by 0.28 eV, which makes the least direct gap 1.51 eV, as in HSE06. That is also its band gap, to within 0.02 eV.", "The transition across r²SCAN+rVV10's least direct gap, at the zone-boundary point k = (0.5, 0.5, 0), is allowed: its Kane energy 2|p|²/m is 4.24 eV, as a mean over polarisations (6.4 across c and 0.00 along c). Another strong transition lies only 0.05 eV higher, and isn't counted.", "Some polarisation reaches 1 per μm at 1.51 eV, and at 2.64 eV all of them do, a spread of 1.13 eV. By axis, it is first reached at 1.51 eV across c and 2.64 eV along c.", "Up to 9 eV, the mean ε₂, smoothed by 0.1 eV, has peaks of 2.6 at 1.7 eV, 3.8 at 3.2 eV, 6.3 at 5.7 eV and 3.1 at 8.7 eV.", "Light of 589 nm lies above the direct gap, so the index there is the real part of a complex one, which we haven't tested and which can change fast with the wavelength. The mean index doesn't rise from 656 nm to 486, where it is 2.33 and 2.28, so it has no Abbe number.", "Sunlight (AM1.5G) offers 28.9 mA/cm² above the band gap of 1.50 eV, of which a film 500 nm thick on a mirror, with no reflection at its front, absorbs 28.7. With only the radiative loss of a perfect absorber with that gap, a film's efficiency would be 31.8%.", "Spin–orbit coupling, which is left out, narrows the least direct gap by 0.20 eV, and may move the onsets by as much. The absorption at 589 nm could then be much stronger."]}, "run_times": {"this_property": ["HSE06 single point with band energies (7 atoms, 75 k-points, bands at 2 k-points): 28 s on 16 vCPUs (Intel Xeon).", "r²SCAN+rVV10 single point with independent-particle optics (7 atoms, 75 k-points, 79 bands, k·p interpolation between the k-points): 24 s on 4 vCPUs (AMD EPYC).", "r²SCAN+rVV10 single point with independent-particle optics (7 atoms, 75 k-points, 1 k-point for the optics, 13 empty bands): 19 s on 4 vCPUs (AMD EPYC).", "Together these used 10 vCPU-minutes."]}}